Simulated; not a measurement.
{"formula": "C4H12CoO9", "space_group": "Cc", "property": "band gap and magnetic moments under pressure", "method": {"name": "r²SCAN+U+rVV10 (U = 2.3 eV on Co), from cells of slightly less and more volume with the shape and atoms relaxed, at 0 K", "program": "dft", "known_error": "In our tests of r²SCAN on nine mostly stiff crystals without moments, the gap's dE/d ln V was on average 1.0 eV from the measured one and its dE/dP 7 meV per GPa, though a soft crystal's error per GPa can be many times that, and those tests say nothing of a magnet's slopes."}, "notes": ["Its molecules, chains or layers are only weakly bound to one another, so the modulus, and any slope per GPa, is rough.", "The remaining notes are on the crystal's structure and ground state.", "In our tests on oxides, the gap in r²SCAN with a U missed measured ones by 0.5 eV on average, and was about as often too wide as too narrow.", "r²SCAN+U+rVV10 can choose the wrong magnetic order, or give one to a crystal that really has none.", "With a U, an order of the d orbitals can distort a crystal far more than it really does."], "caution": "The crystal's structure or ground state is in some doubt; see the notes after the results.", "values": {"gap_slope_with_pressure_meV_per_GPa": -123, "gap_slope_with_log_volume_eV": 3.04, "least_direct_gap_slope_with_log_volume_eV": 3.04, "log_moment_slope_with_log_volume": 0.0, "hydrostatic_bulk_modulus_GPa": 24.6}, "structure": {"cell": {"a": 5.165, "b": 12.842, "c": 13.126, "beta": 95.36}, "sites": [["Co", "4a", 0, 0.0291, 0], ["H", "4a", 0.0118, 0.3013, 0.7911], ["H", "4a", 0.0337, 0.428, 0.5919], ["H", "4a", 0.1085, 0.3526, 0.9616], ["H", "4a", 0.1641, 0.2096, 0.0667], ["H", "4a", 0.1694, 0.1365, 0.1643], ["H", "4a", 0.2238, 0.4838, 0.1469], ["H", "4a", 0.2755, 0.0187, 0.3535], ["H", "4a", 0.3295, 0.365, 0.3357], ["H", "4a", 0.3343, 0.2915, 0.4332], ["H", "4a", 0.3878, 0.1478, 0.5373], ["H", "4a", 0.4687, 0.0683, 0.9091], ["H", "4a", 0.4871, 0.1975, 0.7092], ["C", "4a", 0.0971, 0.1308, 0.6773], ["C", "4a", 0.2135, 0.2902, 0.7768], ["C", "4a", 0.2855, 0.2086, 0.7237], ["C", "4a", 0.4012, 0.3686, 0.8226], ["O", "4a", 0.1174, 0.1184, 0.2877], ["O", "4a", 0.1708, 0.0823, 0.6002], ["O", "4a", 0.2069, 0.459, 0.5967], ["O", "4a", 0.2195, 0.1402, 0.0932], ["O", "4a", 0.281, 0.3613, 0.407], ["O", "4a", 0.2954, 0.0375, 0.9047], ["O", "4a", 0.3257, 0.4187, 0.8984], ["O", "4a", 0.3819, 0.3832, 0.2126], ["O", "4a", 0.499, 0.1936, 0.4996]], "relaxed_in": "r²SCAN+U+rVV10 (U = 2.3 eV on Co)", "starting_structure": "a measured one from the Crystallography Open Database"}, "ground_state": {"method": "r²SCAN+U+rVV10", "program": "dft", "energy_above_hull_meV_per_atom": 81, "band_gap_eV": 3.1, "magnetic_order": "ferromagnetic", "kind_of_order_is_decided_in_this_method": false}, "notes_on_the_results": {"notes": ["With 2% less and more volume (steps of 0.02 in ln V), and the shape and atoms relaxed, in the same magnetic order, the pressure changes by +0.53 and −0.46 GPa, which is a bulk modulus of 24.6 GPa. Each 1% of volume changes a by 0.24%, b by 0.33% and c by 0.42%, and the angles too.", "The r²SCAN+U+rVV10 gap changes by −61 meV when squeezed and by +60 meV when stretched, so dE/d ln V is 3.04 eV and dE/dP is −123.2 meV per GPa.", "The gap stays direct, so the least direct gap has nearly the same slope.", "The integral of the spin density's size, which is 0.12 μB per atom, changes by +0.01% when squeezed and by 0.00% when stretched, so d ln m/d ln V is 0.00. The net moment doesn't change.", "The remaining notes are on the crystal's structure and ground state.", "Its volume ends 7% smaller than in the measured structure from which it began. The calculation leaves out thermal and zero-point expansion.", "The crystal's structure is within 0.1 Å of space group C2/c.", "The crystal's relaxation began in space group C2/c with 52 atoms in the primitive cell, and didn't keep that symmetry.", "The magnetic order is undecided, since the lowest states are too close to rank with confidence."]}, "run_times": {"this_property": ["r²SCAN+U+rVV10 relaxation in a fixed cell, 7 runs (52 atoms, 96 k-points, spin-polarised): from 93 s (4 steps) to 5.5 min (8 steps) on 16 vCPUs, summing to 21 min.", "r²SCAN+U+rVV10 single point with band energies, 3 runs (52 atoms, 96 k-points, spin-polarised): from 53 s to 73 s (both of those: bands at 26 k-points) on 16 vCPUs (AMD EPYC), summing to 3.1 min.", "Together these used 6.6 vCPU-hours."]}}